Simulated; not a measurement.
{"formula": "Sc4ZnC2Bi", "space_group": "P-6m2", "property": "plasma frequency and Fermi velocity", "method": {"name": "r²SCAN", "program": "The DFT code and BoltzTraP2 26.3.1", "known_error": "In our tests on 28 metals, its plasma frequencies missed the measured ones by 13% in the median and were mostly too high, most of all in the magnets Fe and FeSn, at 1.7 and 2.6 times the measured."}, "notes": ["BoltzTraP2 interpolated the bands from 1044 irreducible k-points. The sums over the Fermi surface are at 300 K, without spin–orbit coupling. The plasma frequency is Drude's, unscreened. All electrons are taken to have one mean free path λ, which isn't calculated. Correlations that make electrons heavier are left out.", "These are the figures of the magnetic order that is given, and can change much with that order.", "The remaining notes are on the crystal's structure and ground state.", "r²SCAN can give a metal moments that are too large, or that the real one lacks, and can choose the wrong order."], "caution": "The crystal's structure or ground state is in some doubt; see the notes after the results.", "structure": {"cell": {"a": 3.403, "c": 14.304}, "sites": [["Sc", "2g", 0, 0, 0.3242], ["Sc", "2h", "1/3", "2/3", 0.157], ["Zn", "1a", 0, 0, 0], ["C", "2i", "2/3", "1/3", 0.2437], ["Bi", "1d", "1/3", "2/3", 0.5]], "relaxed_in": "r²SCAN", "starting_structure": "a calculated one from the Open Quantum Materials Database"}, "values": {"plasma_frequency_eV": 3.6, "rms_fermi_velocity_1e5_m_per_s": 4.56, "resistivity_times_mean_free_path_1e-16_ohm_m2": 23.2, "lowest_plasma_frequency_eV": 0.53, "highest_plasma_frequency_eV": 4.39, "resistivity_times_mean_free_path_along_best_axis_1e-16_ohm_m2": 15.8, "resistivity_times_mean_free_path_along_worst_axis_1e-16_ohm_m2": 349}, "ground_state": {"method": "r²SCAN", "program": "dft", "energy_above_hull_meV_per_atom": 80, "magnetic_order": "antiferromagnetic", "kind_of_order_is_decided_in_this_method": false}, "notes_on_the_results": {"notes": ["The plasma frequency is 4.39 eV in the ab plane and 0.53 along c, with a root mean square of 3.60. On their own k-mesh, these sums have 0.43 states per eV and atom at the Fermi level.", "The resistivity times λ is 15.8 × 10⁻¹⁶ Ω m² in the ab plane and 349 along c, with a harmonic mean of 23.2.", "The remaining notes are on the crystal's structure and ground state.", "The magnetic order is undecided, since the lowest states are too close to rank with confidence."]}, "run_times": {"this_property": ["r²SCAN single point with band energies, 10 runs (16 atoms, 450 k-points, spin-polarised): from 30 s (bands at 48 k-points) to 2.0 min (bands at 320 k-points) on 16 vCPUs (AMD EPYC), summing to 14 min.", "BoltzTraP2, band interpolation and Boltzmann transport, 5 runs (16 atoms, 20 bands): from 10 s (225 irreducible k-points) to 23 s (1,044 irreducible k-points) on 4 vCPUs (AMD EPYC), summing to 66 s.", "Together these used 3.9 vCPU-hours."]}}